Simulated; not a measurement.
{"material": "amorphous W₅₅B₄₀Ta₅", "nominal_atomic_percent": {"B": 40.0, "Ta": 5.0, "W": 55.0}, "how_its_cells_were_made": "The learned potential PET-MAD-S 1.6 cooled 6 melts of about 100 atoms (starting temperature 4500 K) at 120 K/ps, with its pressure corrected to DFT's, to 45% of their starting temperature, and then to 300 K in a few ps. VASP, in r²SCAN at one k-point, without spin, then relaxed each glass's atoms and volume at 0 K. So fast a quench leaves more disorder than a real glass has, and the composition may really crystallise or unmix.", "cell": "Number 3 of 5. One cell's values scatter about the glass's.", "atoms_in_the_cell": {"B": 41, "Ta": 5, "W": 56}, "structure": {"method": "A learned potential's quench, relaxed in r²SCAN by VASP.", "cubic_cell_side_angstrom": 10.772, "positions_angstrom": {"B": [[6.08, 3.64, 10.22], [10.5, 0.88, 7.52], [1.86, 8.87, 6.05], [5.32, 2.37, 6.81], [8.72, 9.25, 10.05], [1.96, 7.13, 0.72], [8.35, 10.12, 2.11], [5.14, 1.02, 10.58], [1.18, 9.66, 9.65], [8.81, 8.66, 0.91], [7.16, 6.24, 1.85], [3.51, 2.91, 7.0], [6.61, 10.56, 2.9], [2.61, 1.61, 6.3], [5.59, 7.74, 8.94], [2.98, 9.07, 3.22], [6.65, 1.97, 10.0], [8.91, 7.88, 8.87], [2.53, 3.25, 10.08], [6.56, 5.23, 5.12], [0.81, 1.54, 6.25], [6.76, 9.44, 6.19], [10.19, 6.88, 3.66], [8.95, 3.38, 4.35], [10.34, 7.31, 7.96], [9.73, 0.09, 3.01], [3.87, 6.7, 7.36], [5.03, 4.01, 2.74], [10.04, 5.37, 10.49], [2.9, 9.26, 9.29], [1.55, 8.84, 4.31], [2.48, 0.99, 1.4], [4.21, 0.84, 6.73], [5.27, 7.28, 10.69], [10.67, 4.78, 5.95], [10.32, 1.44, 2.12], [9.7, 8.21, 4.68], [2.52, 5.89, 6.45], [0.42, 0.64, 9.31], [3.67, 4.57, 10.37], [1.93, 1.6, 4.65]], "Ta": [[6.13, 7.09, 6.57], [4.13, 2.62, 4.33], [3.15, 10.46, 5.03], [4.46, 0.03, 2.1], [1.43, 4.97, 0.58]], "W": [[0.31, 5.21, 8.03], [7.12, 0.04, 0.41], [7.03, 3.03, 5.46], [0.0, 7.66, 10.43], [5.91, 0.59, 5.18], [9.38, 6.3, 1.7], [8.66, 1.01, 9.16], [5.24, 5.33, 1.0], [4.91, 9.44, 10.35], [3.26, 7.44, 5.09], [10.16, 9.6, 8.35], [4.39, 9.21, 7.34], [8.59, 5.26, 5.93], [9.72, 2.93, 6.85], [1.52, 2.75, 2.8], [3.32, 7.04, 9.87], [10.23, 8.77, 2.61], [5.59, 5.48, 8.98], [1.29, 0.01, 2.99], [1.79, 7.75, 7.91], [8.54, 5.77, 8.52], [8.17, 9.77, 4.33], [4.5, 2.77, 9.01], [3.97, 7.66, 1.88], [1.76, 3.74, 5.72], [10.15, 10.46, 0.48], [2.98, 0.68, 9.98], [9.7, 3.46, 1.66], [8.73, 8.15, 6.58], [5.34, 6.18, 3.62], [1.54, 2.44, 8.26], [8.0, 1.61, 3.09], [10.35, 1.75, 4.42], [8.32, 0.46, 6.6], [2.99, 4.92, 3.43], [7.87, 7.01, 4.03], [5.83, 0.58, 8.33], [5.39, 8.89, 4.29], [2.81, 4.84, 8.34], [2.06, 9.35, 0.91], [7.82, 4.66, 0.18], [1.49, 7.06, 2.84], [9.87, 3.36, 9.54], [6.27, 2.54, 1.4], [10.76, 10.06, 5.55], [4.72, 4.65, 6.31], [7.15, 3.28, 8.16], [7.35, 4.38, 3.08], [1.88, 10.55, 7.6], [6.66, 8.44, 1.98], [7.18, 9.25, 8.45], [7.39, 7.34, 10.49], [10.67, 4.79, 3.74], [0.83, 2.0, 0.31], [3.64, 2.91, 1.25], [0.44, 6.89, 5.63]]}}, "density": {"method": "The volume that VASP's r²SCAN gave after the learned potential's quench.", "known_error": "Against 31 measured amorphous metals it was 3% high on average, and its root-mean-square error in a change was 9%.", "g_per_cm3": 15.5}, "resistivity": {"method": "Calculated by the Kubo–Greenwood formula, in r²SCAN without spin, by our plane-wave PAW DFT code, at 500 eV on a shifted 3×3×3 mesh. The formula's delta function is broadened to a half-width of 0.1 eV at 1/e of its height. The conductivity is averaged over the axes. The structure is VASP's relaxed one, with no thermal motion, so the temperature enters only by the Fermi function. Spin–orbit coupling, localisation beyond the cell, and a real sample's impurities, voids and surfaces are left out.", "known_error": "It narrowly missed our bar on 93 measured amorphous metals with under 40% of Mn, Fe and Co. It was about 10% low on average, and the root-mean-square error of the logarithm was 26% (32% among films), against 53% for one constant. By a split made afterwards, the 71 that are based on transition metals give 21% against 28%, with 83% of clearly different pairs in the right order, where our bar is 85%. All ten that measure over 300 µΩ cm came out at 0.4 to 0.7 of that. Only one of the 93 held nitrogen, and none was a boride or phosphide of an early transition metal.", "at_300_k_microohm_cm": 149.0, "at_other_broadenings_microohm_cm": {"0.05 eV": 166.0, "0.2 eV": 154.0, "0.4 eV": 154.0}, "notes_on_the_results": {"cautions": ["Among the checked alloys that were calculated at 100 to 200 µΩ cm, one constant did as well as this method (22%), so a small difference from another such alloy may not be real."]}}, "density_of_states": {"method": "Our sums over the same levels, in r²SCAN without spin, by our plane-wave PAW DFT code, each broadened by exp(−x²/s²) with s = 0.15 eV, and counting both spins.", "known_error": "It wasn't checked against measurements. A measured Sommerfeld coefficient is larger than the bare one, by the electrons' coupling to vibrations and spins.", "at_the_fermi_level_per_ev_and_atom": 0.42}, "run_times": ["r²SCAN ground state and Kubo–Greenwood sums in our DFT code (102 atoms): 131 s on 16 vCPUs (AMD EPYC)."]}